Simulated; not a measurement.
{"material": "amorphous Ga₀.₉Hf₀.₁O₁.₅₅ on 4H-SiC", "family": "amorphous insulators on GaN and silicon carbide", "design": {"channel": "4H-SiC", "host": "Ga", "guest": "Hf", "share": 0.1, "nitrogen": 0}, "what": "one periodic stack of amorphous Ga₀.₉Hf₀.₁O₁.₅₅ and 4H-SiC(0001), with two interfaces", "formula": "Ga40Hf4C120H24O80Si120", "method": "Quenched from the melt with the learned potential PET-MAD, and partly relaxed in r²SCAN with the channel's inner planes held. The barriers use this stack's line-up, HSE06 edges for the channel, and dielectric-dependent PBE0 edges for the vibrating glass. The channel is two mirrored halves, whose backs are capped with hydrogen and face each other across a gap.", "check_against_measurements": {"summary": "Barriers for holes were compared with 18 photoemission values from three groups, mostly of simple oxides on GaN. A change of insulator within one group's values was 0.63 eV off, against 1.03 eV for predicting no change, but among the metal oxides alone it was hardly better than predicting no change. Barriers for electrons failed the same check (1.6 eV off, no better than no change), and oxynitrides, the interface's own dipole and the other properties are unchecked.", "properties": {"barrier for holes": {"bar": "missed, with an error in a change of 0.63 eV, where 0.5 was allowed and predicting no change gives 1.03", "least_change_taken_as_resolved": "0.65 eV"}}, "failed": {"barrier for electrons": "an error in a change of 1.63 eV, against a bar of 0.50 and 1.60 for predicting no change"}}, "known_limit": "Against 12 measured cases on GaN and SiC, ten of this method's conduction edges were within about 0.8 eV, as often high as low. MgO's was about 3 eV too low, and that of an oxide of Al and Ti 1.5 eV too high. So a change in the barrier for electrons between insulators was no better than predicting none.", "caveats": ["By our own rule, a cell is partly crystallised if its cations' strongest Bragg peak is over half a perfect crystal's. Glassy ones have 0.15 to 0.4 of it, and some lie between.", "The hybrid's gaps of these glasses can miss those of real films by about 2 eV either way. Silica's is 9.9 eV against a measured 8.9 (Afanas'ev and Stesmans, 2000), and MgO's barriers on GaN are 2.3 eV for holes and 0.1 for electrons, against a measured 1.2 and 2.8 (Supardan and colleagues, 2019)."], "quench_ps": 13.8, "partly_crystallised": false, "strongest_bragg_peak_of_the_cations": 0.2, "barriers_ev": {"electrons": -0.507, "holes": 2.24}, "r2scan_gap_at_one_k_point_ev": 2.05, "largest_force_left_ev_angstrom": 0.059, "structure_from_learned_potential": {"lattice_angstrom": [[9.228, 5.328, 0.0], [-9.228, 5.328, 0.0], [0.0, 0.0, 45.207]], "sites_fractional": [["Si", 0.9994, 0.5018, 0.6079], ["Si", 0.168, 0.8363, 0.6061], ["Si", 0.001, 0.0041, 0.6052], ["Si", 0.1695, 0.336, 0.6054], ["Si", 0.3331, 0.6666, 0.6067], ["Si", 0.3342, 0.1702, 0.605], ["Si", 0.5011, 0.5038, 0.6049], ["Si", 0.6686, 0.8366, 0.6067], ["Si", 0.5014, 0.0051, 0.6062], ["Si", 0.6664, 0.3367, 0.6061], ["Si", 0.8361, 0.672, 0.6073], ["Si", 0.8332, 0.1679, 0.6059], ["C", 0.1664, 0.6681, 0.5929], ["C", 0.3347, 0.0029, 0.5921], ["C", 0.1677, 0.1684, 0.5915], ["C", 0.3347, 0.5023, 0.5914], ["C", 0.501, 0.8367, 0.5933], ["C", 0.5007, 0.3362, 0.5919], ["C", 0.6689, 0.6702, 0.5925], ["C", 0.8338, 0.0022, 0.5919], ["C", 0.668, 0.1705, 0.5922], ["C", 0.8334, 0.5035, 0.5932], ["C", 0.001, 0.8362, 0.5924], ["C", 0.0005, 0.3353, 0.5929], ["Si", 0.1663, 0.6666, 0.5511], ["Si", 0.3335, 0.0002, 0.5504], ["Si", 0.1668, 0.1668, 0.5501], ["Si", 0.3334, 0.5005, 0.5502], ["Si", 0.5001, 0.8339, 0.5511], ["Si", 0.5001, 0.3338, 0.5503], ["Si", 0.6672, 0.6674, 0.5507], ["Si", 0.8332, 0.0002, 0.5504], ["Si", 0.6669, 0.1673, 0.5505], ["Si", 0.8334, 0.5008, 0.5511], ["Si", 0.9999, 0.8334, 0.5506], ["Si", 1.0, 0.3339, 0.5509], ["C", 0.1667, 0.5, 0.5367], ["C", 0.3333, 0.8333, 0.5367], ["C", 0.1667, 1.0, 0.5367], ["C", 0.3333, 0.3333, 0.5367], ["C", 0.5, 0.6667, 0.5367], ["C", 0.5, 0.1667, 0.5367], ["C", 0.6667, 0.5, 0.5367], ["C", 0.8333, 0.8333, 0.5367], ["C", 0.6667, 1.0, 0.5367], ["C", 0.8333, 0.3333, 0.5367], ["C", 0.0, 0.6667, 0.5367], ["C", 0.0, 0.1667, 0.5367], ["Si", 0.1667, 0.5, 0.4948], ["Si", 0.3333, 0.8333, 0.4948], ["Si", 0.1667, 1.0, 0.4948], ["Si", 0.3333, 0.3333, 0.4948], ["Si", 0.5, 0.6667, 0.4948], ["Si", 0.5, 0.1667, 0.4948], ["Si", 0.6667, 0.5, 0.4948], ["Si", 0.8333, 0.8333, 0.4948], ["Si", 0.6667, 1.0, 0.4948], ["Si", 0.8333, 0.3333, 0.4948], ["Si", 0.0, 0.6667, 0.4948], ["Si", 0.0, 0.1667, 0.4948], ["C", 0.1667, 0.6667, 0.4808], ["C", 0.3333, 0.0, 0.4808], ["C", 0.1667, 0.1667, 0.4808], ["C", 0.3333, 0.5, 0.4808], ["C", 0.5, 0.8333, 0.4808], ["C", 0.5, 0.3333, 0.4808], ["C", 0.6667, 0.6667, 0.4808], ["C", 0.8333, 0.0, 0.4808], ["C", 0.6667, 0.1667, 0.4808], ["C", 0.8333, 0.5, 0.4808], ["C", 0.0, 0.8333, 0.4808], ["C", 0.0, 0.3333, 0.4808], ["Si", 0.1667, 0.6667, 0.4391], ["Si", 0.3333, 0.0, 0.4391], ["Si", 0.1667, 0.1667, 0.4391], ["Si", 0.3333, 0.5, 0.4391], ["Si", 0.5, 0.8333, 0.4391], ["Si", 0.5, 0.3333, 0.4391], ["Si", 0.6667, 0.6667, 0.4391], ["Si", 0.8333, 0.0, 0.4391], ["Si", 0.6667, 0.1667, 0.4391], ["Si", 0.8333, 0.5, 0.4391], ["Si", 0.0, 0.8333, 0.4391], ["Si", 0.0, 0.3333, 0.4391], ["C", 1.0, 0.5, 0.4253], ["C", 0.1667, 0.8333, 0.4253], ["C", 0.0, 0.0, 0.4253], ["C", 0.1667, 0.3333, 0.4253], ["C", 0.3333, 0.6667, 0.4253], ["C", 0.3333, 0.1667, 0.4253], ["C", 0.5, 0.5, 0.4253], ["C", 0.6667, 0.8333, 0.4253], ["C", 0.5, 1.0, 0.4253], ["C", 0.6667, 0.3333, 0.4253], ["C", 0.8333, 0.6667, 0.4253], ["C", 0.8333, 0.1667, 0.4253], ["Si", 1.0, 0.5, 0.3834], ["Si", 0.1667, 0.8333, 0.3834], ["Si", 0.0, 0.0, 0.3834], ["Si", 0.1667, 0.3333, 0.3834], ["Si", 0.3333, 0.6667, 0.3834], ["Si", 0.3333, 0.1667, 0.3834], ["Si", 0.5, 0.5, 0.3834], ["Si", 0.6667, 0.8333, 0.3834], ["Si", 0.5, 1.0, 0.3834], ["Si", 0.6667, 0.3333, 0.3834], ["Si", 0.8333, 0.6667, 0.3834], ["Si", 0.8333, 0.1667, 0.3834], ["C", 0.1667, 0.6667, 0.3695], ["C", 0.3333, 0.0, 0.3695], ["C", 0.1667, 0.1667, 0.3695], ["C", 0.3333, 0.5, 0.3695], ["C", 0.5, 0.8333, 0.3695], ["C", 0.5, 0.3333, 0.3695], ["C", 0.6667, 0.6667, 0.3695], ["C", 0.8333, 0.0, 0.3695], ["C", 0.6667, 0.1667, 0.3695], ["C", 0.8333, 0.5, 0.3695], ["C", 0.0, 0.8333, 0.3695], ["C", 0.0, 0.3333, 0.3695], ["H", 0.1667, 0.6667, 0.3458], ["H", 0.3333, 0.0, 0.3458], ["H", 0.1667, 0.1667, 0.3458], ["H", 0.3333, 0.5, 0.3458], ["H", 0.5, 0.8333, 0.3458], ["H", 0.5, 0.3333, 0.3458], ["H", 0.6667, 0.6667, 0.3458], ["H", 0.8333, 0.0, 0.3458], ["H", 0.6667, 0.1667, 0.3458], ["H", 0.8333, 0.5, 0.3458], ["H", 0.0, 0.8333, 0.3458], ["H", 0.0, 0.3333, 0.3458], ["Si", 0.0018, 0.5031, 0.0004], ["Si", 0.1619, 0.8332, 0.9984], ["Si", 0.9997, 0.0025, 0.9993], ["Si", 0.1694, 0.3379, 0.9998], ["Si", 0.3343, 0.6715, 0.0001], ["Si", 0.3318, 0.1684, 0.9996], ["Si", 0.5001, 0.5048, 0.0018], ["Si", 0.6638, 0.8339, 0.9989], ["Si", 0.4998, 0.9983, 0.0015], ["Si", 0.6653, 0.335, 0.999], ["Si", 0.8268, 0.6688, 0.9977], ["Si", 0.8388, 0.1742, 0.0005], ["C", 0.1668, 0.6705, 0.0138], ["C", 0.3313, 0.0006, 0.0127], ["C", 0.1668, 0.1696, 0.0138], ["C", 0.3325, 0.5034, 0.0142], ["C", 0.5002, 0.8339, 0.0147], ["C", 0.499, 0.3347, 0.0135], ["C", 0.6655, 0.6703, 0.0144], ["C", 0.8321, 0.0022, 0.0127], ["C", 0.6676, 0.1691, 0.0139], ["C", 0.8323, 0.5024, 0.0124], ["C", 0.997, 0.8338, 0.0128], ["C", 0.0036, 0.3373, 0.0143], ["Si", 0.1667, 0.6677, 0.0555], ["Si", 0.3324, 0.9999, 0.0553], ["Si", 0.1667, 0.1672, 0.0555], ["Si", 0.3329, 0.5006, 0.0558], ["Si", 0.5002, 0.8331, 0.056], ["Si", 0.4999, 0.3333, 0.0555], ["Si", 0.667, 0.6678, 0.0557], ["Si", 0.8329, 0.0, 0.0551], ["Si", 0.6671, 0.1673, 0.0557], ["Si", 0.833, 0.5007, 0.0549], ["Si", 0.9993, 0.833, 0.0549], ["Si", 0.0008, 0.3339, 0.0559], ["C", 0.1667, 0.5, 0.0695], ["C", 0.3333, 0.8333, 0.0695], ["C", 0.1667, 1.0, 0.0695], ["C", 0.3333, 0.3333, 0.0695], ["C", 0.5, 0.6667, 0.0695], ["C", 0.5, 0.1667, 0.0695], ["C", 0.6667, 0.5, 0.0695], ["C", 0.8333, 0.8333, 0.0695], ["C", 0.6667, 1.0, 0.0695], ["C", 0.8333, 0.3333, 0.0695], ["C", 0.0, 0.6667, 0.0695], ["C", 0.0, 0.1667, 0.0695], ["Si", 0.1667, 0.5, 0.1114], ["Si", 0.3333, 0.8333, 0.1114], ["Si", 0.1667, 1.0, 0.1114], ["Si", 0.3333, 0.3333, 0.1114], ["Si", 0.5, 0.6667, 0.1114], ["Si", 0.5, 0.1667, 0.1114], ["Si", 0.6667, 0.5, 0.1114], ["Si", 0.8333, 0.8333, 0.1114], ["Si", 0.6667, 1.0, 0.1114], ["Si", 0.8333, 0.3333, 0.1114], ["Si", 0.0, 0.6667, 0.1114], ["Si", 0.0, 0.1667, 0.1114], ["C", 0.1667, 0.6667, 0.1253], ["C", 0.3333, 0.0, 0.1253], ["C", 0.1667, 0.1667, 0.1253], ["C", 0.3333, 0.5, 0.1253], ["C", 0.5, 0.8333, 0.1253], ["C", 0.5, 0.3333, 0.1253], ["C", 0.6667, 0.6667, 0.1253], ["C", 0.8333, 0.0, 0.1253], ["C", 0.6667, 0.1667, 0.1253], ["C", 0.8333, 0.5, 0.1253], ["C", 0.0, 0.8333, 0.1253], ["C", 0.0, 0.3333, 0.1253], ["Si", 0.1667, 0.6667, 0.1671], ["Si", 0.3333, 0.0, 0.1671], ["Si", 0.1667, 0.1667, 0.1671], ["Si", 0.3333, 0.5, 0.1671], ["Si", 0.5, 0.8333, 0.1671], ["Si", 0.5, 0.3333, 0.1671], ["Si", 0.6667, 0.6667, 0.1671], ["Si", 0.8333, 0.0, 0.1671], ["Si", 0.6667, 0.1667, 0.1671], ["Si", 0.8333, 0.5, 0.1671], ["Si", 0.0, 0.8333, 0.1671], ["Si", 0.0, 0.3333, 0.1671], ["C", 1.0, 0.5, 0.1809], ["C", 0.1667, 0.8333, 0.1809], ["C", 0.0, 0.0, 0.1809], ["C", 0.1667, 0.3333, 0.1809], ["C", 0.3333, 0.6667, 0.1809], ["C", 0.3333, 0.1667, 0.1809], ["C", 0.5, 0.5, 0.1809], ["C", 0.6667, 0.8333, 0.1809], ["C", 0.5, 1.0, 0.1809], ["C", 0.6667, 0.3333, 0.1809], ["C", 0.8333, 0.6667, 0.1809], ["C", 0.8333, 0.1667, 0.1809], ["Si", 1.0, 0.5, 0.2228], ["Si", 0.1667, 0.8333, 0.2228], ["Si", 0.0, 0.0, 0.2228], ["Si", 0.1667, 0.3333, 0.2228], ["Si", 0.3333, 0.6667, 0.2228], ["Si", 0.3333, 0.1667, 0.2228], ["Si", 0.5, 0.5, 0.2228], ["Si", 0.6667, 0.8333, 0.2228], ["Si", 0.5, 1.0, 0.2228], ["Si", 0.6667, 0.3333, 0.2228], ["Si", 0.8333, 0.6667, 0.2228], ["Si", 0.8333, 0.1667, 0.2228], ["C", 0.1667, 0.6667, 0.2367], ["C", 0.3333, 0.0, 0.2367], ["C", 0.1667, 0.1667, 0.2367], ["C", 0.3333, 0.5, 0.2367], ["C", 0.5, 0.8333, 0.2367], ["C", 0.5, 0.3333, 0.2367], ["C", 0.6667, 0.6667, 0.2367], ["C", 0.8333, 0.0, 0.2367], ["C", 0.6667, 0.1667, 0.2367], ["C", 0.8333, 0.5, 0.2367], ["C", 0.0, 0.8333, 0.2367], ["C", 0.0, 0.3333, 0.2367], ["H", 0.1667, 0.6667, 0.2604], ["H", 0.3333, 0.0, 0.2604], ["H", 0.1667, 0.1667, 0.2604], ["H", 0.3333, 0.5, 0.2604], ["H", 0.5, 0.8333, 0.2604], ["H", 0.5, 0.3333, 0.2604], ["H", 0.6667, 0.6667, 0.2604], ["H", 0.8333, 0.0, 0.2604], ["H", 0.6667, 0.1667, 0.2604], ["H", 0.8333, 0.5, 0.2604], ["H", 0.0, 0.8333, 0.2604], ["H", 0.0, 0.3333, 0.2604], ["O", 0.8144, 0.1516, 0.6423], ["Hf", 0.7667, 0.94, 0.8343], ["O", 0.8347, 0.8446, 0.6877], ["Ga", 0.9977, 0.8221, 0.6719], ["O", 0.235, 0.146, 0.8521], ["O", 0.0472, 0.977, 0.9015], ["Ga", 0.5246, 0.5219, 0.7248], ["Ga", 0.2834, 0.8043, 0.8778], ["O", 0.3245, 0.3466, 0.6865], ["Ga", 0.6767, 0.1856, 0.6653], ["Ga", 0.1349, 0.32, 0.7151], ["O", 0.0027, 0.0098, 0.9636], ["Ga", 0.3676, 0.3544, 0.9417], ["Ga", 0.9426, 0.7945, 0.8857], ["O", 0.3402, 0.6881, 0.9638], ["O", 0.177, 0.5463, 0.8], ["O", 0.3315, 0.6763, 0.8604], ["Ga", 0.6566, 0.6595, 0.9375], ["Ga", 0.1295, 0.118, 0.8183], ["Ga", 0.8808, 0.7321, 0.814], ["O", 0.3361, 0.1757, 0.6421], ["O", 0.0746, 0.723, 0.8815], ["O", 0.8979, 0.8299, 0.848], ["Ga", 0.9923, 0.5192, 0.8856], ["O", 0.6062, 0.1353, 0.7435], ["Ga", 0.6481, 0.4441, 0.8917], ["O", 0.612, 0.7614, 0.8501], ["O", 0.2529, 0.4079, 0.864], ["O", 0.6834, 0.8404, 0.6429], ["Hf", 0.4765, 0.5999, 0.8752], ["O", 0.6263, 0.51, 0.6911], ["Ga", 0.3347, 0.9979, 0.6659], ["O", 0.1171, 0.532, 0.9149], ["Ga", 0.6727, 0.6811, 0.6687], ["O", 0.8021, 0.6669, 0.9625], ["O", 0.8416, 0.6883, 0.6439], ["O", 0.2108, 0.7289, 0.753], ["O", 0.6872, 0.0281, 0.6909], ["O", 0.9863, 0.4961, 0.6431], ["O", 0.7732, 0.6502, 0.9028], ["O", 0.5467, 0.7251, 0.9122], ["O", 0.671, 0.657, 0.7465], ["O", 0.4946, 0.1806, 0.6879], ["O", 0.5074, 0.4703, 0.9127], ["O", 0.8192, 0.854, 0.796], ["Ga", 0.5122, 0.8518, 0.9357], ["Ga", 0.137, 0.0343, 0.75], ["Ga", 0.5168, 0.8428, 0.7014], ["O", 0.1697, 0.9974, 0.6851], ["Hf", 0.7852, 0.858, 0.7518], ["O", 0.8505, 0.2031, 0.9639], ["Ga", 0.5814, 0.4109, 0.8199], ["O", 0.0217, 0.5061, 0.9643], ["Ga", 0.7768, 0.1729, 0.723], ["O", 0.3237, 0.1734, 0.9626], ["O", 0.5147, 0.9951, 0.9653], ["O", 0.5335, 0.2293, 0.8897], ["O", 0.5354, 0.2176, 0.8272], ["O", 0.1922, 0.2169, 0.7401], ["O", 0.3331, 0.6544, 0.6421], ["O", 0.2877, 0.9997, 0.739], ["Ga", 0.0292, 0.3562, 0.9402], ["Ga", 0.1435, 0.0474, 0.9375], ["O", 0.9718, 0.8775, 0.7412], ["O", 0.003, 0.0173, 0.6417], ["Ga", 0.2117, 0.8508, 0.7866], ["O", 0.0135, 0.1628, 0.6897], ["O", 0.865, 0.3267, 0.7928], ["O", 0.5072, 0.5064, 0.6416], ["O", 0.648, 0.8221, 0.9624], ["Ga", 0.9498, 0.5019, 0.8101], ["O", 0.9815, 0.2504, 0.9053], ["Ga", 0.5013, 0.3495, 0.668], ["O", 0.4992, 0.6658, 0.6905], ["Ga", 0.2011, 0.8144, 0.7179], ["O", 0.057, 0.3893, 0.7446], ["O", 0.0407, 0.7112, 0.8037], ["O", 0.4965, 0.5083, 0.9655], ["Ga", 0.2023, 0.5129, 0.8387], ["O", 0.5684, 0.4789, 0.8575], ["O", 0.1655, 0.4852, 0.6926], ["Ga", 0.5391, 0.0407, 0.8264], ["O", 0.9769, 0.1073, 0.8432], ["O", 0.8264, 0.3182, 0.6945], ["O", 0.0149, 0.4739, 0.8474], ["O", 0.6898, 0.0779, 0.8539], ["O", 0.3386, 0.8267, 0.9166], ["Ga", 0.3274, 0.3464, 0.7693], ["O", 0.1839, 0.3341, 0.6411], ["Ga", 0.5567, 0.9735, 0.7677], ["Ga", 0.1678, 0.1695, 0.6667], ["O", 0.2384, 0.2242, 0.9152], ["O", 0.5018, 0.0246, 0.6428], ["O", 0.1557, 0.8272, 0.9617], ["O", 0.7979, 0.3909, 0.892], ["O", 0.3493, 0.5068, 0.7459], ["O", 0.4065, 0.9384, 0.7933], ["O", 0.4761, 0.3396, 0.7435], ["O", 0.362, 0.8714, 0.6938], ["Ga", 0.9722, 0.2588, 0.7765], ["O", 0.6617, 0.9925, 0.8017], ["O", 0.779, 0.5309, 0.8127], ["O", 0.4238, 0.4006, 0.8034], ["O", 0.6515, 0.3269, 0.6428], ["O", 0.1634, 0.0049, 0.791], ["O", 0.8552, 0.1008, 0.7499], ["Ga", 0.0013, 0.4981, 0.6829], ["O", 0.5768, 0.8562, 0.741], ["O", 0.6477, 0.0605, 0.9164], ["O", 0.3752, 0.9657, 0.854], ["O", 0.1304, 0.2539, 0.793], ["O", 0.1786, 0.3475, 0.9626], ["O", 0.6549, 0.3183, 0.9626], ["Ga", 0.2166, 0.5595, 0.7602], ["Ga", 0.6866, 0.1842, 0.8852], ["Ga", 0.403, 0.1532, 0.8595], ["O", 0.0381, 0.6897, 0.695], ["Ga", 0.3192, 0.5108, 0.6668], ["O", 0.1716, 0.8512, 0.6421], ["Ga", 0.4642, 0.1744, 0.7293], ["Ga", 0.6681, 0.1656, 0.9491], ["Hf", 0.1061, 0.2035, 0.8812], ["Ga", 0.1875, 0.688, 0.9423], ["Ga", 0.8446, 0.0127, 0.6684]]}, "structure_after_r2scan": {"lattice_angstrom": [[9.228, 5.328, 0.0], [-9.228, 5.328, 0.0], [0.0, 0.0, 45.207]], "sites_fractional": [["Si", 0.9986, 0.4978, 0.608], ["Si", 0.1668, 0.8322, 0.6061], ["Si", 0.9998, 0.0004, 0.605], ["Si", 0.1688, 0.3326, 0.6056], ["Si", 0.3322, 0.6628, 0.607], ["Si", 0.3333, 0.1667, 0.6051], ["Si", 0.5, 0.4998, 0.6051], ["Si", 0.6679, 0.8327, 0.6068], ["Si", 0.5001, 0.0008, 0.6062], ["Si", 0.6657, 0.3326, 0.6062], ["Si", 0.8353, 0.668, 0.6073], ["Si", 0.8321, 0.1639, 0.606], ["C", 0.1657, 0.6648, 0.5931], ["C", 0.3336, 0.9997, 0.5923], ["C", 0.1669, 0.1654, 0.5917], ["C", 0.3339, 0.4991, 0.5916], ["C", 0.5002, 0.8332, 0.5936], ["C", 0.5001, 0.3329, 0.5921], ["C", 0.6679, 0.6665, 0.5927], ["C", 0.8328, 0.9988, 0.592], ["C", 0.6671, 0.167, 0.5924], ["C", 0.8329, 0.5, 0.5934], ["C", 0.0002, 0.833, 0.5926], ["C", 0.9999, 0.3319, 0.5932], ["Si", 0.1662, 0.6659, 0.5511], ["Si", 0.3333, 0.9997, 0.5505], ["Si", 0.1667, 0.1664, 0.5502], ["Si", 0.3333, 0.4999, 0.5503], ["Si", 0.5, 0.8332, 0.5511], ["Si", 0.5, 0.3332, 0.5503], ["Si", 0.6671, 0.6668, 0.5507], ["Si", 0.833, 0.9997, 0.5504], ["Si", 0.6669, 0.1668, 0.5506], ["Si", 0.8333, 0.5001, 0.5511], ["Si", 0.9997, 0.8328, 0.5507], ["Si", 0.9999, 0.3332, 0.551], ["C", 0.1667, 0.5, 0.5367], ["C", 0.3333, 0.8333, 0.5367], ["C", 0.1667, 1.0, 0.5367], ["C", 0.3333, 0.3333, 0.5367], ["C", 0.5, 0.6667, 0.5367], ["C", 0.5, 0.1667, 0.5367], ["C", 0.6667, 0.5, 0.5367], ["C", 0.8333, 0.8333, 0.5367], ["C", 0.6667, 1.0, 0.5367], ["C", 0.8333, 0.3333, 0.5367], ["C", 0.0, 0.6667, 0.5367], ["C", 0.0, 0.1667, 0.5367], ["Si", 0.1667, 0.5, 0.4948], ["Si", 0.3333, 0.8333, 0.4948], ["Si", 0.1667, 1.0, 0.4948], ["Si", 0.3333, 0.3333, 0.4948], ["Si", 0.5, 0.6667, 0.4948], ["Si", 0.5, 0.1667, 0.4948], ["Si", 0.6667, 0.5, 0.4948], ["Si", 0.8333, 0.8333, 0.4948], ["Si", 0.6667, 1.0, 0.4948], ["Si", 0.8333, 0.3333, 0.4948], ["Si", 0.0, 0.6667, 0.4948], ["Si", 0.0, 0.1667, 0.4948], ["C", 0.1667, 0.6667, 0.4808], ["C", 0.3333, 0.0, 0.4808], ["C", 0.1667, 0.1667, 0.4808], ["C", 0.3333, 0.5, 0.4808], ["C", 0.5, 0.8333, 0.4808], ["C", 0.5, 0.3333, 0.4808], ["C", 0.6667, 0.6667, 0.4808], ["C", 0.8333, 0.0, 0.4808], ["C", 0.6667, 0.1667, 0.4808], ["C", 0.8333, 0.5, 0.4808], ["C", 0.0, 0.8333, 0.4808], ["C", 0.0, 0.3333, 0.4808], ["Si", 0.1667, 0.6667, 0.4391], ["Si", 0.3333, 0.0, 0.4391], ["Si", 0.1667, 0.1667, 0.4391], ["Si", 0.3333, 0.5, 0.4391], ["Si", 0.5, 0.8333, 0.4391], ["Si", 0.5, 0.3333, 0.4391], ["Si", 0.6667, 0.6667, 0.4391], ["Si", 0.8333, 0.0, 0.4391], ["Si", 0.6667, 0.1667, 0.4391], ["Si", 0.8333, 0.5, 0.4391], ["Si", 0.0, 0.8333, 0.4391], ["Si", 0.0, 0.3333, 0.4391], ["C", 1.0, 0.5, 0.4253], ["C", 0.1667, 0.8333, 0.4253], ["C", 0.0, 0.0, 0.4253], ["C", 0.1667, 0.3333, 0.4253], ["C", 0.3333, 0.6667, 0.4253], ["C", 0.3333, 0.1667, 0.4253], ["C", 0.5, 0.5, 0.4253], ["C", 0.6667, 0.8333, 0.4253], ["C", 0.5, 1.0, 0.4253], ["C", 0.6667, 0.3333, 0.4253], ["C", 0.8333, 0.6667, 0.4253], ["C", 0.8333, 0.1667, 0.4253], ["Si", 1.0, 0.5, 0.3834], ["Si", 0.1667, 0.8333, 0.3834], ["Si", 0.0, 0.0, 0.3834], ["Si", 0.1667, 0.3333, 0.3834], ["Si", 0.3333, 0.6667, 0.3834], ["Si", 0.3333, 0.1667, 0.3834], ["Si", 0.5, 0.5, 0.3834], ["Si", 0.6667, 0.8333, 0.3834], ["Si", 0.5, 1.0, 0.3834], ["Si", 0.6667, 0.3333, 0.3834], ["Si", 0.8333, 0.6667, 0.3834], ["Si", 0.8333, 0.1667, 0.3834], ["C", 0.1667, 0.6667, 0.3695], ["C", 0.3333, 0.0, 0.3695], ["C", 0.1667, 0.1667, 0.3695], ["C", 0.3333, 0.5, 0.3695], ["C", 0.5, 0.8333, 0.3695], ["C", 0.5, 0.3333, 0.3695], ["C", 0.6667, 0.6667, 0.3695], ["C", 0.8333, 0.0, 0.3695], ["C", 0.6667, 0.1667, 0.3695], ["C", 0.8333, 0.5, 0.3695], ["C", 0.0, 0.8333, 0.3695], ["C", 0.0, 0.3333, 0.3695], ["H", 0.1667, 0.6667, 0.3458], ["H", 0.3333, 0.0, 0.3458], ["H", 0.1667, 0.1667, 0.3458], ["H", 0.3333, 0.5, 0.3458], ["H", 0.5, 0.8333, 0.3458], ["H", 0.5, 0.3333, 0.3458], ["H", 0.6667, 0.6667, 0.3458], ["H", 0.8333, 0.0, 0.3458], ["H", 0.6667, 0.1667, 0.3458], ["H", 0.8333, 0.5, 0.3458], ["H", 0.0, 0.8333, 0.3458], ["H", 0.0, 0.3333, 0.3458], ["Si", 0.0018, 0.5007, 0.0003], ["Si", 0.1622, 0.8325, 0.9985], ["Si", 0.9997, 0.9999, 0.9994], ["Si", 0.1695, 0.3342, 1.0], ["Si", 0.3342, 0.6688, 0.0005], ["Si", 0.3324, 0.165, 0.0007], ["Si", 0.4996, 0.5007, 0.0014], ["Si", 0.6633, 0.8308, 0.9991], ["Si", 0.4992, 0.9954, 0.0016], ["Si", 0.665, 0.3311, 0.9987], ["Si", 0.8268, 0.6658, 0.998], ["Si", 0.8384, 0.1712, 0.0006], ["C", 0.1665, 0.6689, 0.0136], ["C", 0.3314, 0.9975, 0.0132], ["C", 0.1667, 0.1669, 0.0141], ["C", 0.3329, 0.501, 0.014], ["C", 0.4999, 0.8315, 0.0149], ["C", 0.4999, 0.3326, 0.0136], ["C", 0.665, 0.667, 0.0142], ["C", 0.8321, 0.9999, 0.0126], ["C", 0.6673, 0.1661, 0.0138], ["C", 0.8323, 0.4996, 0.0122], ["C", 0.9971, 0.8315, 0.0129], ["C", 0.0035, 0.3349, 0.0142], ["Si", 0.1665, 0.6675, 0.0555], ["Si", 0.3323, 0.9991, 0.0554], ["Si", 0.1665, 0.1668, 0.0556], ["Si", 0.333, 0.5002, 0.0557], ["Si", 0.5002, 0.8326, 0.056], ["Si", 0.5002, 0.3331, 0.0555], ["Si", 0.6665, 0.667, 0.0556], ["Si", 0.8328, 0.9996, 0.0551], ["Si", 0.667, 0.1668, 0.0556], ["Si", 0.8329, 0.5, 0.0548], ["Si", 0.9992, 0.8324, 0.055], ["Si", 0.0009, 0.3335, 0.0558], ["C", 0.1667, 0.5, 0.0695], ["C", 0.3333, 0.8333, 0.0695], ["C", 0.1667, 1.0, 0.0695], ["C", 0.3333, 0.3333, 0.0695], ["C", 0.5, 0.6667, 0.0695], ["C", 0.5, 0.1667, 0.0695], ["C", 0.6667, 0.5, 0.0695], ["C", 0.8333, 0.8333, 0.0695], ["C", 0.6667, 1.0, 0.0695], ["C", 0.8333, 0.3333, 0.0695], ["C", 0.0, 0.6667, 0.0695], ["C", 0.0, 0.1667, 0.0695], ["Si", 0.1667, 0.5, 0.1114], ["Si", 0.3333, 0.8333, 0.1114], ["Si", 0.1667, 1.0, 0.1114], ["Si", 0.3333, 0.3333, 0.1114], ["Si", 0.5, 0.6667, 0.1114], ["Si", 0.5, 0.1667, 0.1114], ["Si", 0.6667, 0.5, 0.1114], ["Si", 0.8333, 0.8333, 0.1114], ["Si", 0.6667, 1.0, 0.1114], ["Si", 0.8333, 0.3333, 0.1114], ["Si", 0.0, 0.6667, 0.1114], ["Si", 0.0, 0.1667, 0.1114], ["C", 0.1667, 0.6667, 0.1253], ["C", 0.3333, 0.0, 0.1253], ["C", 0.1667, 0.1667, 0.1253], ["C", 0.3333, 0.5, 0.1253], ["C", 0.5, 0.8333, 0.1253], ["C", 0.5, 0.3333, 0.1253], ["C", 0.6667, 0.6667, 0.1253], ["C", 0.8333, 0.0, 0.1253], ["C", 0.6667, 0.1667, 0.1253], ["C", 0.8333, 0.5, 0.1253], ["C", 0.0, 0.8333, 0.1253], ["C", 0.0, 0.3333, 0.1253], ["Si", 0.1667, 0.6667, 0.1671], ["Si", 0.3333, 0.0, 0.1671], ["Si", 0.1667, 0.1667, 0.1671], ["Si", 0.3333, 0.5, 0.1671], ["Si", 0.5, 0.8333, 0.1671], ["Si", 0.5, 0.3333, 0.1671], ["Si", 0.6667, 0.6667, 0.1671], ["Si", 0.8333, 0.0, 0.1671], ["Si", 0.6667, 0.1667, 0.1671], ["Si", 0.8333, 0.5, 0.1671], ["Si", 0.0, 0.8333, 0.1671], ["Si", 0.0, 0.3333, 0.1671], ["C", 1.0, 0.5, 0.1809], ["C", 0.1667, 0.8333, 0.1809], ["C", 0.0, 0.0, 0.1809], ["C", 0.1667, 0.3333, 0.1809], ["C", 0.3333, 0.6667, 0.1809], ["C", 0.3333, 0.1667, 0.1809], ["C", 0.5, 0.5, 0.1809], ["C", 0.6667, 0.8333, 0.1809], ["C", 0.5, 1.0, 0.1809], ["C", 0.6667, 0.3333, 0.1809], ["C", 0.8333, 0.6667, 0.1809], ["C", 0.8333, 0.1667, 0.1809], ["Si", 1.0, 0.5, 0.2228], ["Si", 0.1667, 0.8333, 0.2228], ["Si", 0.0, 0.0, 0.2228], ["Si", 0.1667, 0.3333, 0.2228], ["Si", 0.3333, 0.6667, 0.2228], ["Si", 0.3333, 0.1667, 0.2228], ["Si", 0.5, 0.5, 0.2228], ["Si", 0.6667, 0.8333, 0.2228], ["Si", 0.5, 1.0, 0.2228], ["Si", 0.6667, 0.3333, 0.2228], ["Si", 0.8333, 0.6667, 0.2228], ["Si", 0.8333, 0.1667, 0.2228], ["C", 0.1667, 0.6667, 0.2367], ["C", 0.3333, 0.0, 0.2367], ["C", 0.1667, 0.1667, 0.2367], ["C", 0.3333, 0.5, 0.2367], ["C", 0.5, 0.8333, 0.2367], ["C", 0.5, 0.3333, 0.2367], ["C", 0.6667, 0.6667, 0.2367], ["C", 0.8333, 0.0, 0.2367], ["C", 0.6667, 0.1667, 0.2367], ["C", 0.8333, 0.5, 0.2367], ["C", 0.0, 0.8333, 0.2367], ["C", 0.0, 0.3333, 0.2367], ["H", 0.1667, 0.6667, 0.2604], ["H", 0.3333, 0.0, 0.2604], ["H", 0.1667, 0.1667, 0.2604], ["H", 0.3333, 0.5, 0.2604], ["H", 0.5, 0.8333, 0.2604], ["H", 0.5, 0.3333, 0.2604], ["H", 0.6667, 0.6667, 0.2604], ["H", 0.8333, 0.0, 0.2604], ["H", 0.6667, 0.1667, 0.2604], ["H", 0.8333, 0.5, 0.2604], ["H", 0.0, 0.8333, 0.2604], ["H", 0.0, 0.3333, 0.2604], ["O", 0.8122, 0.1443, 0.6425], ["Hf", 0.7626, 0.9106, 0.8345], ["O", 0.8319, 0.8325, 0.6885], ["Ga", 0.997, 0.8101, 0.6724], ["O", 0.2299, 0.115, 0.8529], ["O", 0.0367, 0.9449, 0.903], ["Ga", 0.5215, 0.499, 0.7248], ["Ga", 0.2764, 0.775, 0.8777], ["O", 0.3192, 0.3361, 0.6877], ["Ga", 0.6747, 0.1757, 0.6651], ["Ga", 0.143, 0.3073, 0.7147], ["O", 0.0043, 0.0043, 0.9639], ["Ga", 0.3607, 0.3314, 0.9422], ["Ga", 0.9339, 0.7654, 0.886], ["O", 0.3384, 0.6844, 0.9641], ["O", 0.1791, 0.524, 0.8007], ["O", 0.3238, 0.6442, 0.8617], ["Ga", 0.6524, 0.6448, 0.9385], ["Ga", 0.1259, 0.0917, 0.8192], ["Ga", 0.8771, 0.7056, 0.8135], ["O", 0.335, 0.171, 0.6425], ["O", 0.0673, 0.6955, 0.8814], ["O", 0.889, 0.7978, 0.8482], ["Ga", 0.9877, 0.4918, 0.8856], ["O", 0.6059, 0.1165, 0.7435], ["Ga", 0.6402, 0.4167, 0.8926], ["O", 0.607, 0.7367, 0.8515], ["O", 0.2483, 0.377, 0.8648], ["O", 0.684, 0.8337, 0.6433], ["Hf", 0.4716, 0.5727, 0.8764], ["O", 0.623, 0.495, 0.6909], ["Ga", 0.332, 0.9855, 0.6662], ["O", 0.1152, 0.514, 0.9151], ["Ga", 0.6703, 0.6693, 0.6685], ["O", 0.803, 0.6623, 0.9626], ["O", 0.8399, 0.6812, 0.6443], ["O", 0.2085, 0.7061, 0.7533], ["O", 0.6858, 0.0155, 0.6908], ["O", 0.9852, 0.4886, 0.6434], ["O", 0.7629, 0.6235, 0.9035], ["O", 0.5368, 0.7002, 0.9135], ["O", 0.6672, 0.635, 0.7465], ["O", 0.4925, 0.167, 0.6879], ["O", 0.4947, 0.4402, 0.9122], ["O", 0.8149, 0.8271, 0.7956], ["Ga", 0.5074, 0.8367, 0.9365], ["Ga", 0.1352, 0.0118, 0.7498], ["Ga", 0.5173, 0.8302, 0.7008], ["O", 0.1675, 0.9885, 0.6852], ["Hf", 0.7832, 0.8358, 0.751], ["O", 0.8498, 0.1992, 0.9638], ["Ga", 0.5795, 0.3828, 0.8206], ["O", 0.0246, 0.5037, 0.9643], ["Ga", 0.7777, 0.157, 0.7227], ["O", 0.3256, 0.1625, 0.964], ["O", 0.5121, 0.9889, 0.9654], ["O", 0.5285, 0.2011, 0.8902], ["O", 0.5341, 0.19, 0.8282], ["O", 0.1875, 0.1948, 0.741], ["O", 0.3318, 0.6486, 0.6424], ["O", 0.2862, 0.9789, 0.7388], ["Ga", 0.0277, 0.3417, 0.9405], ["Ga", 0.1395, 0.0108, 0.9392], ["O", 0.97, 0.8531, 0.7417], ["O", 0.0012, 0.0113, 0.6418], ["Ga", 0.2095, 0.828, 0.7869], ["O", 0.012, 0.1515, 0.6899], ["O", 0.8658, 0.3024, 0.7928], ["O", 0.5048, 0.4987, 0.642], ["O", 0.6448, 0.8144, 0.9627], ["Ga", 0.9484, 0.4768, 0.8102], ["O", 0.9821, 0.232, 0.9058], ["Ga", 0.4995, 0.3372, 0.6672], ["O", 0.4973, 0.6534, 0.69], ["Ga", 0.2011, 0.7925, 0.7183], ["O", 0.0584, 0.3672, 0.745], ["O", 0.0394, 0.6869, 0.8042], ["O", 0.494, 0.4965, 0.9649], ["Ga", 0.1977, 0.4809, 0.8392], ["O", 0.565, 0.4522, 0.8577], ["O", 0.1653, 0.4757, 0.6933], ["Ga", 0.5354, 0.0117, 0.8266], ["O", 0.9718, 0.0756, 0.8444], ["O", 0.8246, 0.305, 0.695], ["O", 0.0113, 0.4464, 0.8475], ["O", 0.685, 0.0485, 0.8544], ["O", 0.3331, 0.8104, 0.9164], ["Ga", 0.326, 0.3216, 0.7695], ["O", 0.1847, 0.3289, 0.6415], ["Ga", 0.558, 0.9539, 0.7675], ["Ga", 0.1647, 0.1591, 0.6662], ["O", 0.2317, 0.1901, 0.9164], ["O", 0.4994, 0.0171, 0.643], ["O", 0.1564, 0.8296, 0.961], ["O", 0.7931, 0.3657, 0.8924], ["O", 0.3483, 0.4838, 0.7466], ["O", 0.4052, 0.9167, 0.793], ["O", 0.4741, 0.3176, 0.7435], ["O", 0.3611, 0.8578, 0.6939], ["Ga", 0.9718, 0.2337, 0.7762], ["O", 0.6583, 0.9648, 0.8017], ["O", 0.7771, 0.5037, 0.8132], ["O", 0.4213, 0.3695, 0.8036], ["O", 0.6496, 0.319, 0.6431], ["O", 0.1605, 0.9805, 0.7911], ["O", 0.8505, 0.0781, 0.7498], ["Ga", 0.9996, 0.4836, 0.6829], ["O", 0.575, 0.8367, 0.7403], ["O", 0.6483, 0.042, 0.9174], ["O", 0.3712, 0.9363, 0.854], ["O", 0.126, 0.2283, 0.7944], ["O", 0.1786, 0.3391, 0.9627], ["O", 0.6546, 0.3105, 0.9624], ["Ga", 0.2155, 0.537, 0.7609], ["Ga", 0.6832, 0.1583, 0.8852], ["Ga", 0.3986, 0.1238, 0.8599], ["O", 0.037, 0.676, 0.6953], ["Ga", 0.3176, 0.5033, 0.6665], ["O", 0.1692, 0.8434, 0.6424], ["Ga", 0.4629, 0.1532, 0.7291], ["Ga", 0.6651, 0.1555, 0.9489], ["Hf", 0.1003, 0.1722, 0.8829], ["Ga", 0.182, 0.6749, 0.9424], ["Ga", 0.8428, 0.0014, 0.668]]}, "definitions": "The barrier for holes is the channel's valence edge less the insulator's, and that for electrons is the insulator's conduction edge less the channel's. By our own rule, the glass's valence edge passes over one filled level for every 20 anions, which in oxides usually puts it 0.2 to 0.7 eV under the highest, and with nitrogen can put it further. Its conduction edge passes over up to as many empty levels that are spread over fewer than ten atoms.", "run_times": ["r²SCAN and HSE06 on the channel's crystal (8 atoms): 8 s on 16 vCPUs (Intel Xeon).", "melt, quench and vibrations of the glass with PET-MAD, 6 runs (120 atoms): 2,593 to 2,874 s each on 4 vCPUs (AMD EPYC).", "r²SCAN relaxation of the glass in the DFT code, 6 runs (120 atoms): 208 to 909 s each on 16 vCPUs (AMD EPYC, Intel Xeon).", "levels of the glass in the DFT code, once with HSE06 and twice with dielectric-dependent PBE0, 6 runs (120 atoms): 415 to 1,217 s each on 16 vCPUs (AMD EPYC, Intel Xeon).", "melt and quench of the insulator on the channel with PET-MAD, 10 runs (292 atoms): 1,308 to 3,295 s each on 16 vCPUs (AMD EPYC).", "r²SCAN relaxation of the stack in the DFT code, 10 runs (388 atoms): 197 to 800 s each on 16 vCPUs (AMD EPYC, Intel Xeon)."]}